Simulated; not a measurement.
{"formula": "Sb2Se3", "space_group": "Pnma", "property": "a dopant's or impurity's charge states, levels and formation energy", "of": {"defect": "Au on Sb's site", "site": ["Sb", "4c", 0.0304, 0.25, 0.171]}, "series": ["Guests on Sb's site in Sb2Se3 (Pnma)", "Au on Sb's site in different crystals"], "results": {"r²SCAN+rVV10": {"method": {"name": "r²SCAN+rVV10 supercell at one k-point, searched from several starting structures in PBEsol, corrected for its size, and set against HSE06's band edges, with the energies of the states that are stable or nearly so from a larger supercell of 120 atoms at four k-points", "program": "VASP 6.6.1 for the supercells and the alignment of the band edges, and our DFT code for the host's permittivities, gap in HSE06 and competing phases, with our own scripts for the search, the relaxations and the size correction", "known_error": "As it's run here, against 33 measured levels of 4d and 5d metals on a site (21 in Si or Ge), this method was 0.18 eV off on average, or 14% of the gap (35% at worst), and mostly too high, where guessing mid-gap is 26% off. Any that it didn't find in the gap (5) count as at its edge. That passed our mark. The tests of the method as it's run here weren't blind: the calculation, and our rules for which values count, were refined after results on those cases had been seen, though nothing was fitted to them. Formation energies were checked only for 8 interstitial 3d metals in Si, and were 0.43 eV (16%) from measured ones on average, and mostly too low.", "formation_energies": "They are VASP's, all raised by 0.05 eV, which is our DFT code's difference from it on single points at a charge of −1, each with its own elements. That is because VASP's PAW files here are lighter."}, "values": {"host_band_gap_in_HSE06_eV": 1.41, "stable_charges": [4, 0, -1, -2], "further_charges_may_be_stable": true, "transition_levels": [{"charges": "+4/0", "above_valence_band_eV": 0.15, "below_conduction_band_eV": 1.26}, {"charges": "0/-1", "above_valence_band_eV": 0.65, "below_conduction_band_eV": 0.76}, {"charges": "-1/-2", "above_valence_band_eV": 0.74, "below_conduction_band_eV": 0.67}], "formation_energy_with_fermi_level_at_valence_band_top_eV": {"+4": 0.11, "+3": 0.57, "+2": 0.47, "+1": 1.04, "0": 0.7, "-1": 1.36, "-2": 2.1}, "formation_energy_with_fermi_level_in_mid_gap_eV": 0.65, "growth_for_these_energies": {"favours_the_defect": "most", "chemical_potentials_from_elements_at_0_K_eV": {"Au": -0.17, "Sb": -0.71}, "in_equilibrium_with": ["solid AuSe from the Materials Project", "solid SbSe₂ (structure by analogy)"]}, "unpaired_electrons": {"+4": 0, "0": 0, "-1": 1, "-2": 0}, "capture_of_a_carrier": {"check_of_the_relaxation_energy": {"method": "r²SCAN+rVV10 in VASP, on its own structures, corrected for each cell's size", "in_the_first_supercell_at_one_k_point_eV": 0.32, "in_120_atoms_with_four_k_points_eV": 0.4}, "charge_before": -2, "captures": "hole", "zero_phonon_line_eV": 0.74, "relaxation_energy_eV": 0.32, "mean_phonon_energy_meV": null, "huang_rhys_factor": null, "classical_barrier_to_nonradiative_capture_eV": 0.14, "emission_peak_if_radiative_eV": 0.42, "emission_width_at_300_K_eV": null}}, "bader_charges": {"method": "Bader's partition of r²SCAN+rVV10's density in our DFT code, on VASP's structures and spins, in units of e. They are usually much smaller than formal charges.", "by_the_cell's_charge": {"+4": {"guest": 0.22, "atom_that_it_replaces": 1.01, "nearest_neighbours": [{"element": "Se", "count": 4, "mean_charge": -0.35, "in_the_perfect_crystal": -0.69}]}, "0": {"guest": 0.15, "atom_that_it_replaces": 1.01, "nearest_neighbours": [{"element": "Se", "count": 4, "mean_charge": -0.48, "in_the_perfect_crystal": -0.67}]}, "−1": {"guest": 0.11, "atom_that_it_replaces": 1.01, "nearest_neighbours": [{"element": "Se", "count": 4, "mean_charge": -0.55, "in_the_perfect_crystal": -0.67}]}, "−2": {"guest": -0.02, "atom_that_it_replaces": 1.01, "nearest_neighbours": [{"element": "Sb", "count": 1, "mean_charge": 1.0, "in_the_perfect_crystal": 1.0}, {"element": "Se", "count": 3, "mean_charge": -0.59, "in_the_perfect_crystal": -0.67}]}}}, "second_code": {"method": "Our DFT code repeated the stable states in r²SCAN+rVV10 as single points on VASP's structures and spins, with its own PAW files and its own energies of the elements. It then searched each for a lower electronic state, with the spin free and the atoms held. The structures, the band edges, any change in a larger supercell and any hydrogen-like estimate are taken from the first calculation, so those aren't checked.", "levels_above_valence_band": {"(+4/0)": {"VASP_eV": 0.15, "dft_eV": 0.16, "difference_as_percent_of_the_gap": 0.8}, "(0/−1)": {"VASP_eV": 0.65, "dft_eV": 0.67, "difference_as_percent_of_the_gap": 1.2}, "(−1/−2)": {"VASP_eV": 0.74, "dft_eV": 0.76, "difference_as_percent_of_the_gap": 1.3}}, "formation_energy_from_the_elements_in_mid_gap": {"VASP_eV": 1.15, "dft_eV": 1.19, "difference_as_percent": 3.9}, "search_by_charge": {"+4": "It found no state more than 0.05 eV lower.", "0": "It found no state more than 0.05 eV lower.", "−1": "It found no state more than 0.05 eV lower.", "−2": "It found no state more than 0.05 eV lower."}}, "g0w0": {"method": "Our DFT code ran G₀W₀ from r²SCAN, without spin–orbit coupling, on the host's own cell, with a k-mesh of 4×2×2, and on the defect's closed shells, with the supercell's 60 sites and one k-point. A closed shell's quasiparticle gives the level with the atoms held, and our own code corrects that for the cell's size, taking its charge as a point. VASP's energy of the relaxation that follows is added where an electron leaves, and subtracted where one arrives. A level that takes several electrons at once is the mean of its steps. These levels weren't converged in the cell's size or checked against measurements, and a d or f level can depend strongly on the functional from which G₀W₀ starts.", "host's_gap_eV": 1.41, "levels": {"(0/−1)": {"r²SCAN+rVV10's_level_as_percent_of_HSE06's_gap": 46, "G₀W₀'s_level_above_its_valence_band_eV": 0.61, "as_percent_of_its_gap": 44, "steps": [{"from_charge": 0, "to_charge": -1, "G₀W₀'s_level_with_the_atoms_held_eV": 0.88, "r²SCAN+rVV10's_relaxation_energy_eV": 0.25, "change_in_a_larger_supercell_eV": -0.01}]}, "(−1/−2)": {"r²SCAN+rVV10's_level_as_percent_of_HSE06's_gap": 53, "G₀W₀'s_level_above_its_valence_band_eV": 0.65, "as_percent_of_its_gap": 46, "steps": [{"from_charge": -2, "to_charge": -1, "G₀W₀'s_level_with_the_atoms_held_eV": 0.18, "r²SCAN+rVV10's_relaxation_energy_eV": 0.33, "change_in_a_larger_supercell_eV": 0.14}]}}}}, "HSE06": {"method": {"name": "HSE06 supercell at one k-point, with the atoms relaxed from where r²SCAN+rVV10 left them after a search in PBEsol, and also from where the other hybrid did, and corrected for its size, with r²SCAN+rVV10's changes of energy in a larger supercell of 120 atoms at four k-points", "program": "Our DFT code, after the semilocal runs in VASP 6.6.1, with our own scripts for the search, the relaxations and the size correction", "known_error": "As it's run here, against 33 measured levels of 4d and 5d metals on a site (21 in Si or Ge), this method was 0.12 eV off on average, or 10% of the gap (32% at worst), and mostly too high, where guessing mid-gap is 26% off. Any that it didn't find in the gap (6) count as at its edge. That passed our mark. The tests of the method as it's run here weren't blind: the calculation, and our rules for which values count, were refined after results on those cases had been seen, though nothing was fitted to them."}, "values": {"host_band_gap_eV": 1.44, "stable_charges": [4, 0, -1, -2], "transition_levels": [{"charges": "+4/0", "above_valence_band_eV": 0.23, "below_conduction_band_eV": 1.21}, {"charges": "0/-1", "above_valence_band_eV": 0.62, "below_conduction_band_eV": 0.82}, {"charges": "-1/-2", "above_valence_band_eV": 0.71, "below_conduction_band_eV": 0.74}], "capture_of_a_carrier": {"check_of_the_relaxation_energy": {"method": "r²SCAN+rVV10 in VASP, on its own structures, corrected for each cell's size", "in_the_first_supercell_at_one_k_point_eV": 0.41, "in_120_atoms_with_four_k_points_eV": 0.27, "note": "If the defect's level is nearly degenerate, those four can hide a real Jahn–Teller distortion, and that cell's value may itself be too low."}, "doubt": "In r²SCAN+rVV10 a larger supercell with four k-points makes the relaxation energy 34% lower. If the defect's level is nearly degenerate, those four can hide a real Jahn–Teller distortion, and that cell's value may itself be too low. Neither cell's value is known to be right. This capture's own is the first cell's, so it and the distance, Huang–Rhys factor, barrier and emission that go with it can't be trusted. The zero-phonon line doesn't depend on it.", "charge_before": -1, "captures": "electron", "zero_phonon_line_eV": 0.74, "relaxation_energy_eV": 0.47, "mean_phonon_energy_meV": 12, "huang_rhys_factor": null, "classical_barrier_to_nonradiative_capture_eV": null, "emission_peak_if_radiative_eV": null, "emission_width_at_300_K_eV": null}}}, "DD-RSH-CAM": {"method": {"name": "DD-RSH-CAM supercell at one k-point, with the atoms relaxed from where r²SCAN+rVV10 left them after a search in PBEsol, and also from where the other hybrid did, and corrected for its size, with r²SCAN+rVV10's changes of energy in a larger supercell of 120 atoms at four k-points", "program": "Our DFT code, after the semilocal runs in VASP 6.6.1, with our own scripts for the search, the relaxations and the size correction", "known_error": "As it's run here, against 31 measured levels of 4d and 5d metals on a site (21 in Si or Ge), this method was 0.17 eV off on average, or 13% of the gap (32% at worst), and mostly too high, where guessing mid-gap is 25% off. Any that it didn't find in the gap (6) count as at its edge. That passed our mark. It gave no value for 2 more. The tests of the method as it's run here weren't blind: the calculation, and our rules for which values count, were refined after results on those cases had been seen, though nothing was fitted to them."}, "values": {"host_band_gap_eV": 1.37, "stable_charges": [4, 0, -1, -2], "transition_levels": [{"charges": "+4/0", "above_valence_band_eV": 0.19, "below_conduction_band_eV": 1.18}, {"charges": "0/-1", "above_valence_band_eV": 0.5, "below_conduction_band_eV": 0.87}, {"charges": "-1/-2", "above_valence_band_eV": 0.63, "below_conduction_band_eV": 0.74}], "capture_of_a_carrier": {"check_of_the_relaxation_energy": {"method": "r²SCAN+rVV10 in VASP, on its own structures, corrected for each cell's size", "in_the_first_supercell_at_one_k_point_eV": 0.41, "in_120_atoms_with_four_k_points_eV": 0.27, "note": "If the defect's level is nearly degenerate, those four can hide a real Jahn–Teller distortion, and that cell's value may itself be too low."}, "doubt": "In r²SCAN+rVV10 a larger supercell with four k-points makes the relaxation energy 34% lower. If the defect's level is nearly degenerate, those four can hide a real Jahn–Teller distortion, and that cell's value may itself be too low. Neither cell's value is known to be right. This capture's own is the first cell's, so it and the distance, Huang–Rhys factor, barrier and emission that go with it can't be trusted. The zero-phonon line doesn't depend on it.", "charge_before": -1, "captures": "electron", "zero_phonon_line_eV": 0.74, "relaxation_energy_eV": 0.4, "mean_phonon_energy_meV": 12, "huang_rhys_factor": null, "classical_barrier_to_nonradiative_capture_eV": null, "emission_peak_if_radiative_eV": null, "emission_width_at_300_K_eV": null}}}}, "agreement": "The functionals r²SCAN+rVV10, HSE06 and DD-RSH-CAM agree that this defect can turn positive (a donor level) or negative (an acceptor level), and that it is stable at a charge of +4, 0, −1 and −2. A level counts here however deep it is, and needn't dope the crystal. Further charges may be stable in r²SCAN+rVV10. Of the levels that can be compared, (0/−1) differs most: r²SCAN+rVV10, HSE06 and DD-RSH-CAM put it 46%, 43% and 36% of the way up their gaps, and differ by 10% of the gap. These results aren't independent: the hybrids start from r²SCAN+rVV10's structures and spins, or from each other's, and try no other charge, and r²SCAN+rVV10 takes HSE06's band edges.", "formation_energy_from_the_elements_in_mid_gap": {"about": "The guest comes from its element at 0 K, and any atom that it replaces returns to its own, so no compound limits their chemical potentials. The Fermi level is in the middle of HSE06's gap, and each method has its own lowest charge there. The elements have r²SCAN's structures and magnetic orders in each method, but for weak moments and moves worth under 0.05 eV, and any change that r²SCAN found in a larger supercell is added in each. Unless it's noted otherwise, the r²SCAN and rev-vdW-DF2 values are VASP's, shifted by our DFT code's difference from it on single points in r²SCAN. The HSE06 value comes from the same code and supercells as its levels, with no dispersion forces. The rev-vdW-DF2 value comes from single points in VASP on r²SCAN's structures and spins, at each charge within 0.5 eV of the lowest in r²SCAN. HSE06's and rev-vdW-DF2's formation energies haven't been checked against measurements. The charge in mid-gap is −1 in r²SCAN+rVV10, −2 in HSE06, −1 in rev-vdW-DF2.", "r²SCAN+rVV10": {"program": "VASP, shifted towards our DFT code", "charge": -1, "energy_eV": 1.19}, "HSE06": {"program": "our DFT code", "charge": -2, "energy_eV": 1.06, "by_charge_with_fermi_level_at_valence_band_top_eV": {"+4": 0.24, "0": 1.17, "−1": 1.79, "−2": 2.5}}, "rev-vdW-DF2": {"program": "VASP, shifted towards our DFT code", "charge": -1, "energy_eV": 1.22}, "agreement": {"on_the_sign": "they agree", "spread_eV": 0.16, "spread_as_percent_of_the_mean_size": 14}}, "explaining_quantities": {"about": "These are for the first supercell, and the charges that came out stable, except those whose energy is only an estimate. Each functional relaxes from the last one's structure, and stops once it's predicted to gain under 8 meV more (16 in r²SCAN, after its first step), so distances may be a few hundredths of an Å off its own minimum, or still the last one's. One k-point can split bonds that should be equal, by as much as 6% for a soft centre in a narrow gap, and so a splitting of that size doesn't show a real distortion. A guest's move off its site may be false too. Orbitals are Kohn–Sham ones at the supercell's one k-point, which misses the band edges, and count from that functional's own valence-band top with no correction for the cell's charge, so they aren't transition levels. The nearest atoms needn't all be bonded.", "host_band_edges_on_r²SCAN+rVV10's_structure_with_the_mean_potentials_aligned": {"r²SCAN+rVV10": {"valence_band_top_eV": 0.0, "conduction_band_bottom_eV": 1.09}, "HSE06": {"valence_band_top_eV": -0.21, "conduction_band_bottom_eV": 1.21}}, "host_static_permittivity_in_r²SCAN_principal_values": [12.8, 101.4, 108.6], "r²SCAN+rVV10": {"moments_and_shares": "within VASP's atomic spheres", "nearest_atoms_of_the_replaced_atom_Å": {"Se": [2.67, 2.68, 2.69, 3.2, 3.22, 3.25]}, "by_charge": {"+4": {"nearest_atoms_Å": {"Se": [2.46, 2.5, 2.53, 2.55, 3.15, 3.46]}, "guest_off_its_site_Å": 0.7, "largest_move_of_a_host_atom_Å": 1.04, "the_cell's_moment_μB": 0, "highest_filled_orbital": {"eV": -0.08, "percent_on_the_guest": 0}, "lowest_empty_orbital": {"eV": 0.62, "percent_on_the_guest": 28}}, "0": {"nearest_atoms_Å": {"Se": [2.49, 2.5, 2.52, 2.56, 4.04], "Sb": [3.71]}, "guest_off_its_site_Å": 1.0, "largest_move_of_a_host_atom_Å": 0.61, "the_cell's_moment_μB": 0, "highest_filled_orbital": {"eV": -0.08, "percent_on_the_guest": 2}, "lowest_empty_orbital": {"eV": 0.56, "percent_on_the_guest": 27}}, "-1": {"nearest_atoms_Å": {"Se": [2.54, 2.54, 2.57, 2.68], "Sb": [3.65, 4.03]}, "guest_off_its_site_Å": 1.04, "largest_move_of_a_host_atom_Å": 0.51, "the_cell's_moment_μB": 1, "moment_on_the_guest_μB": 0.2, "highest_filled_orbital": {"eV": 0.38, "percent_on_the_guest": 26}, "lowest_empty_orbital": {"eV": 0.66, "percent_on_the_guest": 30}}, "-2": {"nearest_atoms_Å": {"Se": [2.47, 2.47, 2.73, 3.45], "Sb": [2.99, 4.03]}, "guest_off_its_site_Å": 1.7, "largest_move_of_a_host_atom_Å": 0.51, "the_cell's_moment_μB": 0, "highest_filled_orbital": {"eV": 0.19, "percent_on_the_guest": 16}, "lowest_empty_orbital": {"eV": 1.4, "percent_on_the_guest": 0}}}}, "HSE06": {"moments_and_shares": "Hirshfeld's and Voronoi's, in our DFT code", "nearest_atoms_of_the_replaced_atom_Å": {"Se": [2.64, 2.66, 2.67, 3.21, 3.25, 3.26]}, "by_charge": {"+4": {"nearest_atoms_Å": {"Se": [2.46, 2.49, 2.51, 2.54, 3.22, 3.52]}, "guest_off_its_site_Å": 0.66, "largest_move_of_a_host_atom_Å": 1.24, "the_cell's_moment_μB": 0, "highest_filled_orbital": {"eV": -0.06, "percent_on_the_guest": 0}, "lowest_empty_orbital": {"eV": 1.11, "percent_on_the_guest": 18}}, "0": {"nearest_atoms_Å": {"Se": [2.49, 2.49, 2.5, 2.53, 4.06], "Sb": [3.75]}, "guest_off_its_site_Å": 0.96, "largest_move_of_a_host_atom_Å": 0.62, "the_cell's_moment_μB": 0, "highest_filled_orbital": {"eV": -0.09, "percent_on_the_guest": 1}, "lowest_empty_orbital": {"eV": 0.96, "percent_on_the_guest": 19}}, "-1": {"nearest_atoms_Å": {"Se": [2.54, 2.54, 2.58, 2.67], "Sb": [3.75, 4.04]}, "guest_off_its_site_Å": 0.96, "largest_move_of_a_host_atom_Å": 0.49, "the_cell's_moment_μB": 1, "moment_on_the_guest_μB": 0.23, "highest_filled_orbital": {"eV": 0.34, "percent_on_the_guest": 16}, "lowest_empty_orbital": {"eV": 1.04, "percent_on_the_guest": 21}}, "-2": {"nearest_atoms_Å": {"Se": [2.47, 2.48, 2.75, 3.49], "Sb": [3.05, 4.08]}, "guest_off_its_site_Å": 1.62, "largest_move_of_a_host_atom_Å": 0.52, "the_cell's_moment_μB": 0, "highest_filled_orbital": {"eV": 0.2, "percent_on_the_guest": 11}, "lowest_empty_orbital": {"eV": 1.79, "percent_on_the_guest": 0}}}}, "DD-RSH-CAM": {"moments_and_shares": "Hirshfeld's and Voronoi's, in our DFT code", "nearest_atoms_of_the_replaced_atom_Å": {"Se": [2.66, 2.67, 2.68, 3.2, 3.25, 3.25]}, "by_charge": {"+4": {"nearest_atoms_Å": {"Se": [2.46, 2.5, 2.52, 2.55, 3.24, 3.51]}, "guest_off_its_site_Å": 0.65, "largest_move_of_a_host_atom_Å": 1.23, "the_cell's_moment_μB": 0, "highest_filled_orbital": {"eV": -0.07, "percent_on_the_guest": 0}, "lowest_empty_orbital": {"eV": 0.97, "percent_on_the_guest": 16}}, "0": {"nearest_atoms_Å": {"Se": [2.5, 2.51, 2.52, 2.55, 4.05], "Sb": [3.75]}, "guest_off_its_site_Å": 0.96, "largest_move_of_a_host_atom_Å": 0.6, "the_cell's_moment_μB": 0, "highest_filled_orbital": {"eV": -0.09, "percent_on_the_guest": 1}, "lowest_empty_orbital": {"eV": 0.83, "percent_on_the_guest": 17}}, "-1": {"nearest_atoms_Å": {"Se": [2.57, 2.57, 2.6, 2.69, 4.04], "Sb": [3.77]}, "guest_off_its_site_Å": 0.94, "largest_move_of_a_host_atom_Å": 0.46, "the_cell's_moment_μB": 1, "moment_on_the_guest_μB": 0.21, "highest_filled_orbital": {"eV": 0.23, "percent_on_the_guest": 13}, "lowest_empty_orbital": {"eV": 0.92, "percent_on_the_guest": 19}}, "-2": {"nearest_atoms_Å": {"Se": [2.49, 2.5, 2.76, 3.47], "Sb": [3.08, 4.07]}, "guest_off_its_site_Å": 1.61, "largest_move_of_a_host_atom_Å": 0.53, "the_cell's_moment_μB": 0, "highest_filled_orbital": {"eV": 0.15, "percent_on_the_guest": 9}, "lowest_empty_orbital": {"eV": 1.72, "percent_on_the_guest": 0}}}}}, "structure": {"host": {"relaxed_in": "r²SCAN+rVV10", "relaxed_by": "our DFT code", "cell": {"a": 12.011, "b": 3.989, "c": 11.609}, "sites": [["Sb", "4c", 0.0304, 0.25, 0.171], ["Sb", "4c", 0.3552, 0.25, 0.9615], ["Se", "4c", 0.0531, 0.25, 0.6286], ["Se", "4c", 0.2104, 0.25, 0.3061], ["Se", "4c", 0.3721, 0.25, 0.5542]], "starting_structure": "a measured one from the Crystallography Open Database"}, "defect_in_r²SCAN+rVV10": {"supercell_vectors_Å": [[0.0, 0.0, -11.609], [0.0, -11.966, 0.0], [-12.011, 0.0, 0.0]], "the_16_nearest_atoms_from_the_guest_by_charge_Å": {"+4": [["Se", 0.48, 1.52, -1.88], ["Se", -0.8, -1.71, 1.64], ["Se", 1.12, -1.63, -1.57], ["Se", -0.83, 1.89, 1.5], ["Se", 2.8, 0.14, 1.44], ["Se", -1.29, 0.56, -3.16], ["Se", -3.61, 0.25, -0.56], ["Sb", 1.54, -2.0, 2.85], ["Sb", -0.08, -3.76, -0.62], ["Sb", 1.48, 2.23, 2.78], ["Sb", -2.04, 0.2, 3.67], ["Sb", -0.28, 4.23, -0.51], ["Se", 2.19, -3.86, 0.9], ["Se", 2.11, 4.07, 0.78], ["Se", 0.36, 0.21, 4.72], ["Sb", 3.95, 0.23, -3.0]], "0": [["Se", 0.57, -2.33, -0.66], ["Se", 0.62, 2.33, -0.65], ["Se", 1.45, 0.02, 2.06], ["Se", -1.97, 0.02, -1.63], ["Sb", 3.29, 0.0, -1.71], ["Se", -1.75, -1.92, 3.1], ["Sb", -1.17, -2.04, -3.29], ["Se", -1.75, 1.96, 3.09], ["Sb", -1.2, 2.11, -3.26], ["Sb", -0.81, 4.01, 0.75], ["Sb", -0.85, -4.03, 0.73], ["Sb", 0.68, -1.96, 3.93], ["Sb", 0.66, 1.98, 3.99], ["Se", -4.44, 0.02, 1.0], ["Se", 2.47, -2.0, -3.48], ["Se", 2.47, 2.0, -3.49]], "-1": [["Se", 0.6, 2.36, -0.73], ["Se", 0.55, -2.37, -0.74], ["Se", 1.38, 0.01, 2.17], ["Se", -2.15, 0.02, -1.6], ["Sb", 3.24, 0.0, -1.69], ["Sb", -1.3, -2.03, -3.23], ["Sb", -1.32, 2.07, -3.2], ["Se", -1.78, 1.96, 3.13], ["Se", -1.78, -1.94, 3.14], ["Sb", -0.8, 3.98, 0.72], ["Sb", -0.83, -4.01, 0.71], ["Sb", 0.65, -1.94, 3.99], ["Sb", 0.64, 1.94, 4.03], ["Se", -4.52, 0.01, 1.03], ["Se", 2.44, -1.99, -3.48], ["Se", 2.44, 2.0, -3.49]], "-2": [["Se", -0.09, -2.38, -0.63], ["Se", -0.04, 2.4, -0.59], ["Se", 0.75, 0.05, 2.62], ["Sb", 2.62, 0.04, -1.43], ["Se", -3.13, 0.07, -1.43], ["Sb", -2.06, -1.9, -2.9], ["Sb", -2.09, 2.06, -2.88], ["Se", 3.68, -1.94, 0.5], ["Se", 1.85, -1.94, -3.23], ["Se", 1.85, 2.05, -3.23], ["Se", 3.68, 2.06, 0.51], ["Sb", -1.39, -3.95, 1.02], ["Sb", -1.38, 3.98, 1.03], ["Se", -2.37, -1.91, 3.42], ["Se", -2.37, 2.01, 3.42], ["Sb", 0.05, -1.88, 4.35]]}}}, "notes": {"on all the methods": ["Charges from +4 to −2 were calculated, in a supercell of 60 atoms whose images lie 11.6 Å apart. There, at one mean-value k-point, away from Γ, VASP relaxed 161 defect structures with PBEsol, and then, with r²SCAN+rVV10, the best at each charge that the defect held. A relaxation stops, often at its first step in the second functional, once it is predicted to gain under 4 meV more in the first or 8 meV in the second (16 after its first step), and that gain is counted. One that runs out of steps may have up to 50 meV left. The size correction (after Kumagai and Oba) uses a static permittivity of 13 to 109 by axis. Of the structures in PBEsol, 64 began from random distortions on the reported site, at charges of +4, +3, +2, 0, −1 and −2, and 23 of these came to no usable end. Where PBEsol left other forms near the best there, the lowest few were relaxed in r²SCAN+rVV10 too. Last, 15 in PBEsol began from the best structure of a nearby charge. That stage found no clearly lower state that is counted. Since the first supercell's size can decide between close structures, five more of them, at charges of +4, +2, −1 and −2, were relaxed in r²SCAN+rVV10 in a larger one too. No clearly lower state came of that. Each of two sites of Sb had its own search through the charges. The numbers here are for the site Sb1, on which the defect costs least in r²SCAN+rVV10, to within 0.1 eV, in mid-gap.", "The levels on the other site are only for information, and are from r²SCAN+rVV10's energies in the first supercell, counted from HSE06's valence-band top. On Sb2 it costs 0.36 eV more in mid-gap, and has (+1/0) at 0.15 eV; (0/−2) at 0.62 eV.", "An electron that might trap itself beside it wasn't sought.", "Only the nearest neighbours are listed, so longer bonds may be left out.", "An element's sites are numbered in the order in which the structure lists them.", "Every value leaves out spin–orbit coupling, which in r²SCAN+rVV10 narrows the host's gap by 0.09 eV (8%). It is strong in the 5d shell of Au, so any level or spin that involves that shell is less sure.", "The host was relaxed with its symmetry kept. On a coarser k-mesh that both codes took, VASP's gap with the supercell's PAW files differs from our DFT code's in HSE06 by −0.030 eV (−2.1%), and in DD-RSH-CAM by −0.054 eV (−4.0%). The conduction-band bottom is set by our DFT code's gap, so depths below it from VASP's cells would change by as much against VASP's own.", "DD-RSH-CAM's share of exact exchange comes from the electronic permittivity in r²SCAN, and wasn't made self-consistent. Fitted to the screening in the random-phase approximation on r²SCAN's bands, its inverse range is 1.19 Å⁻¹.", "The search can still miss a lower structure. In 91 settled defects of a random sample, twelve further random starting structures at each charge that they held lowered the least energy at some Fermi level by over 0.1 eV in 11, in r²SCAN's first supercell. The median of those falls was 0.4 eV (17% of the gap), and the largest 1.9 eV. Counting unstable charges too, 27 of 424 states fell by over 0.1 eV. This record's values include no such further random structures.", "To scale any error here, 0.1 eV is 7.1% of this crystal's gap in HSE06. The tests and other runs of ours that the methods' notes cite mostly used earlier builds of the programs."], "on r²SCAN+rVV10": ["Aligned by the mean electrostatic potential, HSE06's valence-band top lies 0.21 eV below r²SCAN+rVV10's, and its conduction-band bottom 0.12 eV above r²SCAN+rVV10's, whose gap is 1.09 eV with the supercell's settings. Unless it is said below, a deep level stays put while those edges move, so its depth changes by that edge's shift.", "With r²SCAN+rVV10, VASP also relaxed the states that are stable or nearly so in a larger supercell, of 120 atoms whose images lie 16.7 Å apart, and corrected them likewise. That changed their energies by +0.38 eV at +4, +0.29 eV at +3, +0.16 eV at +2, −0.06 eV at +1, −0.04 eV at 0, −0.05 eV at −1 and +0.09 eV at −2. In that cell they and the perfect crystal were last relaxed with four k-points in place of one, which by itself changed their energies by up to 0.04 eV, except that a state with a trapped or a widely spread carrier kept one, and takes that change from a state without it. The results include those changes, while the structures and the relaxation that follows a capture are the first cell's. Any other charge takes the change of the nearest one that was repeated. Counting from the valence-band top, the first cell alone gave (+4/0) at 0.25 eV; (0/−2) at 0.64 eV. A still larger cell might move (+4/0) and (−1/−2) by up to as much again, either way.", "The level (+4/0) takes more than one electron at once (negative U), and there the charge +3 lies 0.31 eV higher, +2 lies 0.06 eV higher and +1 lies 0.48 eV higher.", "At a charge of 0, it has 4 Se at 2.49 to 2.56 Å, where Sb had 6 Se at 2.67 to 3.23 Å (of which 2 Se are now 4.05 Å away), and lies 1.0 Å off the site. At a charge of −1, with one unpaired electron and 43% of the atoms' spin on one Au and one Se, it has 4 Se at 2.54 to 2.68 Å, where Sb had 6 Se at 2.67 to 3.23 Å (of which 2 Se are now 4.10 Å away), and lies 1.0 Å off the site. At a charge of −2, it has 3 Se at 2.47 to 2.73 Å and 1 Sb at 2.99 Å, where Sb had 6 Se at 2.67 to 3.23 Å (of which 3 Se are now 3.45 to 4.62 Å away), and lies 1.7 Å off the site. At a charge of +4, it has 4 Se at 2.46 to 2.55 Å, where Sb had 6 Se at 2.67 to 3.23 Å (of which 2 Se are now 3.15 to 3.46 Å away), and lies 0.7 Å off the site, and 2 Se atoms have moved 0.8 to 1.0 Å off their sites, and two Se have formed a bond of 2.39 Å.", "At a charge of +2 it or the atoms near it can rearrange, but the best such structure that was found misses being stable by 0.06 eV where it comes nearest: it has 4 Se at 2.50 to 2.57 Å, where Sb had 6 Se at 2.67 to 3.23 Å (of which 2 Se are now 3.11 to 3.81 Å away), and lies 0.5 Å off the site, and one Se atom has moved 0.8 Å away from the defect's site, and two Se have formed a bond of 2.46 Å.", "At a charge of −2 the defect can capture a hole from the valence-band top, which frees 0.74 eV. The atoms then move, by 11.4 amu^½ Å in mass-weighted distance, and give 0.32 eV to phonons, so the emission peaks at 0.42 eV. Of that relaxation, 0.07 eV is the correction for the cell's size, mostly for the ions' polarisation beyond it. The motion and its forces are only those within the cell. The two states' parabolas cross 0.14 eV up, which is the classical barrier to capture without light. Any error in HSE06's gap passes into these energies. With the atoms held, the captured hole's level lies near its band as the supercell's own run has that, which needn't be at the edge from which these energies count. So it may be mixed with that band's states, which would weaken the forces, and the phonons' energy, the Huang–Rhys factor and any emission's width aren't settled. This isn't the light of a transition within Au's own d or f shells, which wasn't calculated. In our tests of an earlier version of this method in GaN, emission peaks were 0.15 to 0.9 eV too low, or 4 to 26% of its gap.", "At a charge of +4 at least one starting structure didn't settle, or moved atoms too far out for this cell, and is left out. Where Au has a partly filled d or f shell, its levels are less sure, since r²SCAN misplaces such a shell. That near the valence-band top, and at so high a charge, (+4/0) may not lie in the gap at all, given the error of the correction for the cell's size.", "With the Fermi level less than 0.36 eV below the conduction-band bottom its energy is below zero, so it would form until it had pushed the Fermi level back.", "The level (+4/0) lies inside r²SCAN's own valence band, and would leave the gap if it moved with that edge to HSE06's. The charge −1 is stable by only 0.05 eV, which is within this method's error, so it may not be stable at all.", "The chemical potentials rest on energies at 0 K in r²SCAN+rVV10, by our DFT code, of the elements, the host and any competing phases, each relaxed within its symmetry and searched for lower magnetic states in small cells. Those phases were picked from lists of known and predicted crystals by earlier calculations and learned potentials' estimates, so one may have been missed. Unmeasured cells that seem to be only the host with a little of the guest weren't counted.", "The potentials depend on a compound of which our lists have no measured structure. If it isn't really so stable, the defect would usually cost less."], "on HSE06": ["Our DFT code then relaxed the perfect cell and eight of the defect's structures in HSE06, on the same lattice but without dispersion forces. The perfect cell's atoms moved by up to 0.03 Å, which gained 0.14 eV, and the defect's structures were given the same moves beforehand. The valence-band top and the gap of 1.44 eV are HSE06's by our DFT code for the crystal's own cell, whose atoms were relaxed likewise, but on a k-mesh and with its symmetry kept. That widened the gap by 0.03 eV.", "At each structure's end our DFT code searched for a lower electronic state, with the net spin free. The atoms were held in that search, so it can miss a state that is lower only once they have moved. For the states that count it found none more than 0.03 eV lower.", "At a charge of +4 the defect was also relaxed from the structure and spin that it has in DD-RSH-CAM, which gave no clearly lower state that it holds tightly.", "With r²SCAN+rVV10, VASP also relaxed the states that are stable or nearly so in a larger supercell, of 120 atoms whose images lie 16.7 Å apart, and corrected them likewise. That changed their energies by +0.38 eV at +4, +0.29 eV at +3, +0.16 eV at +2, −0.06 eV at +1, −0.04 eV at 0, −0.05 eV at −1 and +0.09 eV at −2. In that cell they and the perfect crystal were last relaxed with four k-points in place of one, which by itself changed their energies by up to 0.04 eV, except that a state with a trapped or a widely spread carrier kept one, and takes that change from a state without it. HSE06 wasn't run in that cell, and its energies at those charges are given the same changes. A still larger cell might move a level by up to as much again, either way. Any other charge takes the change of the nearest one that was repeated.", "As the Fermi level rises through the gap, the defect's charge goes from +4 to 0, then −1, then −2. (+4/0) lies 0.23 eV above the valence-band top and 1.21 eV below the conduction-band bottom. It takes more than one electron at once (negative U), and there the charge +3 lies 0.39 eV higher, +2 lies 0.11 eV higher and +1 lies 0.33 eV higher. (0/−1) lies 0.62 eV above the valence-band top and 0.82 eV below the conduction-band bottom. (−1/−2) lies 0.71 eV above the valence-band top and 0.74 eV below the conduction-band bottom.", "Counting from the valence-band top, the study from r²SCAN+rVV10's energies, in HSE06's gap of 1.41 eV on r²SCAN's structure, has (+4/0) at 0.15 eV; (0/−1) at 0.65 eV; (−1/−2) at 0.74 eV.", "At a charge of 0, it has 4 Se at 2.49 to 2.53 Å, where Sb had 3 Se at 2.64 to 2.67 Å, and lies 1.0 Å off the site. At a charge of −1, with one unpaired electron and 72% of the atoms' spin on one Au and four Se, it has 4 Se at 2.54 to 2.67 Å, where Sb had 3 Se at 2.64 to 2.67 Å, and lies 1.0 Å off the site. At a charge of −2, it has 3 Se at 2.47 to 2.75 Å, where Sb had 3 Se at 2.64 to 2.67 Å, and lies 1.6 Å off the site. At a charge of +4, it has 4 Se at 2.46 to 2.54 Å, where Sb had 3 Se at 2.64 to 2.67 Å (of which 1 Se is now 3.22 Å away), and lies 0.7 Å off the site, and one Se atom has moved 1.2 Å towards the defect's site, and two Se have formed a bond of 2.35 Å.", "At a charge of +2 it can rearrange, but the best such structure that was found misses being stable by 0.11 eV where it comes nearest: it has 4 Se at 2.50 to 2.54 Å, where Sb had 3 Se at 2.64 to 2.67 Å (of which 1 Se is now 3.18 Å away), and lies 0.5 Å off the site, and one Se atom has moved 0.9 Å away from the defect's site, and two Se have formed a bond of 2.38 Å.", "The defect's own relaxation in HSE06 gained 0.18 eV at +4, 0.09 eV at +3, 0.07 eV at +2, 0.04 eV at +1, 0.03 eV at 0, 0.03 eV at −1 and 0.04 eV at −2.", "At a charge of −1 the defect can capture an electron from the conduction-band bottom, which frees 0.74 eV. The atoms then move, by 11.9 amu^½ Å in mass-weighted distance, and give 0.47 eV to phonons. Of that relaxation, 0.11 eV is the correction for the cell's size, mostly for the ions' polarisation beyond it. The motion and its forces are only those within the cell. By the forces that set off that motion, the phonons' mean energy is 12 meV. Any error in HSE06's gap passes into these energies. This isn't the light of a transition within Au's own d or f shells, which wasn't calculated. This hybrid's light, as it's calculated here, wasn't checked against measurement. In r²SCAN+rVV10 a larger supercell with four k-points makes the relaxation energy 34% lower. If the defect's level is nearly degenerate, those four can hide a real Jahn–Teller distortion, and that cell's value may itself be too low. Neither cell's value is known to be right. This capture's own is the first cell's, so it and the distance, Huang–Rhys factor, barrier and emission that go with it can't be trusted. The zero-phonon line doesn't depend on it.", "At a charge of +4 at least one starting structure didn't settle, or moved atoms too far out for this cell, and is left out. Where Au has a partly filled d or f shell, its levels are less sure, since its starting structures and spins come from semilocal functionals, and a hybrid too can misplace such a shell. That near the valence-band top, and at so high a charge, (+4/0) may not lie in the gap at all, given the error of the correction for the cell's size.", "The charge −1 is stable by only 0.04 eV, which is within this method's error, so it may not be stable at all."], "on DD-RSH-CAM": ["Our DFT code then relaxed the perfect cell and eight of the defect's structures in DD-RSH-CAM, on the same lattice but without dispersion forces. The perfect cell's atoms moved by up to 0.03 Å, which gained 0.07 eV, and the defect's structures were given the same moves beforehand. The valence-band top and the gap of 1.37 eV are DD-RSH-CAM's by our DFT code for the crystal's own cell, whose atoms were relaxed likewise, but on a k-mesh and with its symmetry kept. That widened the gap by 0.02 eV. DD-RSH-CAM's share of exact exchange falls from 100% at short range to 7% at long range, which is the inverse of the crystal's electronic permittivity, and is half way between at 0.4 Å.", "At each structure's end our DFT code searched for a lower electronic state, with the net spin free. The atoms were held in that search, so it can miss a state that is lower only once they have moved. For the states that count it found none more than 0.03 eV lower.", "At a charge of +4 the defect was also relaxed from the structure and spin that it has in HSE06, which gave the state that counts, whose gain on relaxing is from there.", "With r²SCAN+rVV10, VASP also relaxed the states that are stable or nearly so in a larger supercell, of 120 atoms whose images lie 16.7 Å apart, and corrected them likewise. That changed their energies by +0.38 eV at +4, +0.29 eV at +3, +0.16 eV at +2, −0.06 eV at +1, −0.04 eV at 0, −0.05 eV at −1 and +0.09 eV at −2. In that cell they and the perfect crystal were last relaxed with four k-points in place of one, which by itself changed their energies by up to 0.04 eV, except that a state with a trapped or a widely spread carrier kept one, and takes that change from a state without it. DD-RSH-CAM wasn't run in that cell, and its energies at those charges are given the same changes. A still larger cell might move a level by up to as much again, either way. Any other charge takes the change of the nearest one that was repeated.", "As the Fermi level rises through the gap, the defect's charge goes from +4 to 0, then −1, then −2. (+4/0) lies 0.19 eV above the valence-band top and 1.18 eV below the conduction-band bottom. It takes more than one electron at once (negative U), and there the charge +3 lies 0.32 eV higher, +2 lies 0.12 eV higher and +1 lies 0.25 eV higher. (0/−1) lies 0.50 eV above the valence-band top and 0.87 eV below the conduction-band bottom. (−1/−2) lies 0.63 eV above the valence-band top and 0.74 eV below the conduction-band bottom.", "Counting from the valence-band top, the study from r²SCAN+rVV10's energies, in HSE06's gap of 1.4 eV, has (+4/0) at 0.15 eV; (0/−1) at 0.65 eV; (−1/−2) at 0.74 eV. That puts (+4/0) 1.26 eV, (0/−1) 0.76 eV and (−1/−2) 0.67 eV below HSE06's conduction-band bottom.", "At a charge of 0, it has 4 Se at 2.50 to 2.55 Å, where Sb had 5 Se at 2.65 to 3.23 Å (of which 2 Se are now 4.05 Å away), and lies 1.0 Å off the site. At a charge of −1, with one unpaired electron and 71% of the atoms' spin on one Au and four Se, it has 4 Se at 2.57 to 2.69 Å, where Sb had 5 Se at 2.65 to 3.23 Å (of which 2 Se are now 4.05 Å away), and lies 0.9 Å off the site. At a charge of −2, it has 3 Se at 2.49 to 2.76 Å, where Sb had 5 Se at 2.65 to 3.23 Å (of which 2 Se are now 4.54 to 4.57 Å away), and lies 1.6 Å off the site. At a charge of +4, it has 4 Se at 2.46 to 2.55 Å, where Sb had 5 Se at 2.65 to 3.23 Å (of which 1 Se is now 3.24 Å away), and lies 0.6 Å off the site, and one Se atom has moved 1.2 Å towards the defect's site, and two Se have formed a bond of 2.34 Å.", "At a charge of +2 it can rearrange, but the best such structure that was found misses being stable by 0.12 eV where it comes nearest: it has 4 Se at 2.51 to 2.56 Å, where Sb had 5 Se at 2.65 to 3.23 Å (of which 1 Se is now 3.18 Å away), and lies 0.5 Å off the site, and one Se atom has moved 0.9 Å away from the defect's site, and two Se have formed a bond of 2.38 Å.", "The defect's own relaxation in DD-RSH-CAM gained 0.02 eV at +4, 0.06 eV at +3, 0.05 eV at +2, 0.04 eV at +1, 0.02 eV at 0, 0.03 eV at −1 and 0.04 eV at −2.", "At a charge of −1 the defect can capture an electron from the conduction-band bottom, which frees 0.74 eV. The atoms then move, by 11.8 amu^½ Å in mass-weighted distance, and give 0.40 eV to phonons. Of that relaxation, 0.11 eV is the correction for the cell's size, mostly for the ions' polarisation beyond it. The motion and its forces are only those within the cell. By the forces that set off that motion, the phonons' mean energy is 12 meV. Any error in DD-RSH-CAM's gap passes into these energies. This isn't the light of a transition within Au's own d or f shells, which wasn't calculated. This hybrid's light, as it's calculated here, wasn't checked against measurement. In r²SCAN+rVV10 a larger supercell with four k-points makes the relaxation energy 34% lower. If the defect's level is nearly degenerate, those four can hide a real Jahn–Teller distortion, and that cell's value may itself be too low. Neither cell's value is known to be right. This capture's own is the first cell's, so it and the distance, Huang–Rhys factor, barrier and emission that go with it can't be trusted. The zero-phonon line doesn't depend on it.", "At a charge of +4 at least one starting structure didn't settle, or moved atoms too far out for this cell, and is left out. Where Au has a partly filled d or f shell, its levels are less sure, since its starting structures and spins come from semilocal functionals, and a hybrid too can misplace such a shell. That near the valence-band top, and at so high a charge, (+4/0) may not lie in the gap at all, given the error of the correction for the cell's size.", "The charge −1 is stable by only 0.07 eV, which is within this method's error, so it may not be stable at all."]}, "run_times": ["HSE06 single point, with a search for lower states, in our DFT code, 2 runs (60 atoms): 394 to 1,031 s each on 8 vCPUs (Intel Xeon).", "HSE06 relaxation, with a search for lower states, in our DFT code, 10 runs (60 atoms): 731 to 3,019 s each on 8 vCPUs (Intel Xeon).", "HSE06 band edges of the host in our DFT code, 2 runs (20 atoms): 35 to 47 s each on 16 vCPUs (AMD EPYC).", "HSE06 relaxation of the host's own cell in our DFT code (20 atoms): 90 s on 8 vCPUs (AMD EPYC).", "DD-RSH-CAM single point, with a search for lower states, in our DFT code, 2 runs (60 atoms): 278 to 1,238 s each on 8 vCPUs (Intel Xeon).", "DD-RSH-CAM relaxation, with a search for lower states, in our DFT code, 9 runs (60 atoms): 578 to 3,558 s each on 8 vCPUs (AMD EPYC, Intel Xeon).", "DD-RSH-CAM band edges of the host in our DFT code, 2 runs (20 atoms): 53 to 59 s each on 16 vCPUs (AMD EPYC).", "DD-RSH-CAM relaxation of the host's own cell in our DFT code (20 atoms): 147 s on 8 vCPUs (AMD EPYC).", "HSE06 single point of a reference in our DFT code, 2 runs (1 to 2 atoms): 9 to 79 s each on 8 vCPUs (AMD EPYC, Intel Xeon).", "r²SCAN+rVV10 single point, with a search for lower states, in our DFT code, 5 runs (60 atoms): 89 to 242 s each on 8 vCPUs (AMD EPYC, Intel Xeon).", "r²SCAN+rVV10 single point of a reference in our DFT code, 2 runs (1 to 2 atoms): 4 to 10 s each on 8 vCPUs (AMD EPYC).", "G₀W₀ of the host in our DFT code (20 atoms): 87 s on 16 vCPUs (Intel Xeon).", "G₀W₀ of a doped supercell in our DFT code, 2 runs (60 atoms): 106 to 107 s each on 16 vCPUs (AMD EPYC)."]}